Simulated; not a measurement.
{"material": "amorphous Bi₆₇W₃₃ oxide", "nominal_atomic_percent": {"Bi": 22.37, "O": 66.61, "W": 11.02}, "how_its_cells_were_made": "The learned potential PET-MAD-S 1.6 cooled 6 melts of about 100 atoms (starting temperature 4000 to 4400 K) at 88 to 98 K/ps, with its pressure corrected to DFT's, to 45% of their starting temperature, and then to 300 K in a few ps. VASP, in r²SCAN+rVV10 without spin, then relaxed each glass's atoms and volume at 0 K. Springs kept the hot anions from pairing. So fast a quench leaves more disorder than a real glass has, and the composition may really crystallise or unmix.", "cell": "Number 3 of 6. One cell's values scatter about the glass's.", "atoms_in_the_cell": {"Bi": 22, "O": 66, "W": 11}, "structure": {"method": "A learned potential's quench, last relaxed in r²SCAN+rVV10 by our DFT code.", "cubic_cell_side_angstrom": 11.829, "positions_angstrom": {"Bi": [[0.48, 10.7, 3.91], [11.56, 0.43, 9.63], [10.66, 5.4, 1.61], [2.08, 8.38, 9.3], [2.21, 7.29, 6.09], [7.77, 3.79, 7.27], [0.41, 2.52, 6.3], [11.06, 9.25, 7.03], [0.52, 5.3, 8.42], [7.72, 7.24, 6.48], [2.17, 11.23, 6.97], [4.6, 2.33, 1.2], [2.78, 2.35, 9.04], [4.75, 6.14, 8.61], [7.9, 2.95, 3.72], [5.42, 9.65, 7.7], [7.83, 1.06, 11.35], [10.2, 1.79, 1.78], [10.18, 5.38, 5.15], [4.89, 4.87, 5.03], [4.89, 7.84, 0.17], [8.13, 11.52, 4.75]], "O": [[5.58, 3.24, 6.72], [3.9, 5.44, 11.2], [3.54, 3.64, 2.69], [6.95, 5.02, 9.16], [5.53, 11.47, 6.21], [9.34, 6.79, 2.87], [11.01, 2.57, 9.15], [1.84, 3.59, 7.53], [3.75, 1.37, 7.18], [6.84, 5.38, 5.92], [0.8, 9.41, 5.61], [5.93, 8.9, 5.44], [8.19, 9.26, 2.92], [3.24, 8.55, 4.44], [9.17, 1.27, 3.79], [3.08, 8.81, 7.39], [1.37, 6.5, 10.96], [4.51, 1.12, 10.94], [0.32, 7.66, 7.86], [3.08, 0.68, 1.55], [6.48, 6.35, 11.45], [2.87, 3.0, 0.17], [3.41, 11.01, 9.28], [7.69, 10.01, 7.46], [11.27, 8.68, 2.46], [8.76, 4.82, 0.04], [9.08, 3.54, 5.43], [6.05, 10.65, 9.79], [5.39, 6.69, 3.65], [7.25, 1.04, 8.33], [9.11, 5.77, 7.14], [10.11, 7.94, 5.12], [1.25, 1.08, 8.14], [2.47, 6.42, 8.37], [1.53, 4.02, 10.12], [0.14, 5.0, 3.34], [4.53, 1.73, 4.5], [1.38, 1.26, 10.78], [0.39, 0.15, 1.13], [9.71, 3.81, 2.68], [6.06, 3.58, 11.62], [11.78, 4.81, 6.31], [8.51, 11.11, 0.89], [0.62, 10.37, 8.28], [6.81, 11.48, 3.12], [10.25, 10.43, 4.2], [3.89, 9.9, 11.74], [1.65, 3.04, 4.62], [8.32, 3.11, 10.12], [5.29, 9.37, 2.61], [8.97, 11.16, 9.88], [6.71, 8.93, 0.51], [9.83, 0.16, 7.39], [2.66, 5.56, 4.24], [9.96, 1.47, 11.29], [1.75, 5.12, 1.44], [5.89, 11.47, 0.63], [0.85, 0.31, 5.45], [1.0, 2.6, 2.06], [6.27, 7.58, 8.0], [7.13, 1.58, 5.47], [11.11, 3.59, 0.22], [10.36, 5.06, 9.81], [8.1, 2.07, 1.37], [4.36, 7.9, 9.87], [4.23, 6.36, 6.36]], "W": [[8.36, 11.51, 8.26], [7.03, 10.42, 1.58], [2.22, 5.02, 11.5], [7.18, 4.8, 10.96], [4.96, 8.38, 4.04], [9.8, 8.49, 3.39], [5.22, 1.44, 6.04], [1.9, 4.24, 3.29], [10.12, 3.46, 10.49], [4.57, 11.17, 10.65], [1.61, 1.4, 0.85]]}}, "density": {"method": "The volume that VASP's r²SCAN+rVV10 gave after the learned potential's quench.", "known_error": "It was 4% from the measured density (root mean square) in 45 oxide glasses and dense films.", "g_per_cm3": 7.7}, "thermal_conductivity": {"method": "Calculated by the harmonic theory of Allen and Feldman, in r²SCAN+rVV10 without spin, by our plane-wave PAW DFT code. That relaxed the cell's atoms again at its volume, to 0.003 eV/Å, and found its force constants by perturbation theory, at 500 eV and Γ. They were interpolated to 4×4×4 wavevectors, with the long-ranged forces of the Born charges. A mode's diffusivity sums its couplings to the others by the heat flux, and we gave that sum's delta function a Gaussian's standard deviation of 0.91 meV, which is four spacings of the lower half of the modes. The modes have Bose–Einstein statistics, and the structure is frozen at every temperature. Anharmonicity, the long free paths of sound waves, any electrons' heat and a film's interfaces are left out.", "known_error": "It usually reads low, and it failed its check on films. For about 55 bulk oxide glasses at room temperature, it gave a median 0.8 of the measured value, and 0.65 to 1.1 for eight in ten. About a quarter of those were measured as diffusivities, which we multiplied by our own heat capacities. For 19 oxide and nitride films the median was 0.8 too, but that range was 0.5 to 1.6, and it predicted the changes between one laboratory's films no better than assuming none. In–Zn and In–Ga–Zn oxides read 0.45 to 0.75, and no oxide of Hf or Zr could be checked. Other temperatures are nearly unchecked, and the cold values can be much lower still, as Si₃N₄'s was at 100 K.", "at_300_k_w_per_m_k": 0.454, "along_x_y_and_z_at_300_k_w_per_m_k": [0.446, 0.458, 0.459], "by_temperature_w_per_m_k": {"100 K": 0.261, "150 K": 0.335, "200 K": 0.388, "250 K": 0.426, "300 K": 0.454, "400 K": 0.49, "500 K": 0.51, "600 K": 0.523}}, "dielectric_response": {"method": "Perturbation theory in r²SCAN+rVV10 by our DFT code, on a shifted 2×2×2 mesh, with the ions' part from the harmonic modes at Γ. One soft mode can dominate that part in a cell.", "known_error": "These weren't themselves checked against measurements. In 356 oxide cells both constants were a median 2% above those of a method in VASP, whose static constant erred by about 25% against measured oxides. That one was 1.6 to 1.8 times too high for five of nine films with much La or Zr, and only 0.4 to 0.6 of the four highest measured constants, those of Nb₂O₅, SrTa₂O₆, LaLuO₃ and a bismuth borate.", "electronic_dielectric_constant": 4.57, "static_dielectric_constant": 28.4, "mean_born_charges_e": {"Bi": 4.24, "O": -2.34, "W": 5.53}}, "run_times": ["r²SCAN+rVV10 relaxation, perturbation theory with a field and Allen–Feldman sums in our DFT code (99 atoms): 821 s on 16 vCPUs (AMD EPYC)."]}